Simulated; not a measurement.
{"formula": "Ca[B(OH)4]2·2H2O", "space_group": "P2/c", "property": "band gap under pressure", "method": {"name": "r²SCAN+rVV10, from cells of slightly less and more volume with the shape and atoms relaxed, at 0 K", "program": "dft", "known_error": "In our tests of r²SCAN on nine mostly stiff crystals without moments, the gap's dE/d ln V was on average 1.0 eV from the measured one and its dE/dP 7 meV per GPa, though a soft crystal's error per GPa can be many times that."}, "notes": ["Its molecules, chains or layers are only weakly bound to one another, so the modulus, and any slope per GPa, is rough.", "The remaining notes are on the crystal's structure and ground state.", "The gap in r²SCAN+rVV10 is typically 20 to 30% too narrow, by our tests."], "values": {"gap_slope_with_pressure_meV_per_GPa": 105, "gap_slope_with_log_volume_eV": -3.99, "least_direct_gap_slope_with_log_volume_eV": -3.99, "hydrostatic_bulk_modulus_GPa": 38.0}, "structure": {"cell": {"a": 7.819, "b": 6.522, "c": 7.876, "beta": 104.43}, "sites": [["Ca", "2e", 0, 0.033, 0.25], ["H", "4g", 0.085, 0.3406, 0.0135], ["H", "4g", 0.2161, 0.4803, 0.2495], ["H", "4g", 0.3391, 0.1623, 0.8077], ["H", "4g", 0.3554, 0.2313, 0.4148], ["H", "4g", 0.3672, 0.3278, 0.0788], ["H", "4g", 0.3764, 0.0897, 0.1001], ["B", "4g", 0.1846, 0.2733, 0.5705], ["O", "4g", 0.0078, 0.225, 0.9646], ["O", "4g", 0.2286, 0.4817, 0.6336], ["O", "4g", 0.2279, 0.2532, 0.4007], ["O", "4g", 0.2718, 0.1129, 0.6931], ["O", "4g", 0.421, 0.2046, 0.0422]], "relaxed_in": "r²SCAN+rVV10", "starting_structure": "a measured one from the Crystallography Open Database"}, "ground_state": {"method": "r²SCAN+rVV10", "program": "dft", "energy_above_hull_meV_per_atom": 3, "band_gap_eV": 6.12, "magnetic_order": "none"}, "notes_on_the_results": {"notes": ["With 2% less and more volume (steps of 0.02 in ln V), and the shape and atoms relaxed, the pressure changes by +0.80 and −0.72 GPa, which is a bulk modulus of 38.0 GPa. Each 1% of volume changes a by 0.43%, b by 0.28% and c by 0.24%, and the angles too.", "The r²SCAN+rVV10 gap changes by +81 meV when squeezed and by −78 meV when stretched, so dE/d ln V is −3.99 eV and dE/dP is 105.0 meV per GPa.", "The gap stays direct, so the least direct gap has nearly the same slope.", "The remaining notes are on the crystal's structure and ground state.", "Its volume ends 6% smaller than in the measured structure from which it began. The calculation leaves out thermal and zero-point expansion."]}, "run_times": {"this_property": ["r²SCAN+rVV10 relaxation in a fixed cell, 7 runs (50 atoms, 90 k-points): from 13 s (1 step) to 33 s (6 steps) on 16 vCPUs (AMD EPYC), summing to 3.1 min.", "r²SCAN+rVV10 single point with band energies, 3 runs (50 atoms, 24 k-points, bands at 56 k-points): 13 to 16 s each on 16 vCPUs (AMD EPYC), summing to 45 s.", "Together these used 61 vCPU-minutes."]}}